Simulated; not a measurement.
{"formula": "Sr3Cu2In7", "space_group": "R-3m", "property": "electric field gradients and quadrupole couplings", "method": {"name": "r²SCAN", "program": "dft", "known_error": "In our tests on 74 crystals, 83 quadrupole couplings of various elements lay typically 10% from the measured ones, and within 25% four times in five, though small ones can be far off."}, "notes": ["Spin–orbit coupling is left out, which can move the gradients at and beside In. In our tests it moved some heavy elements' by next to nothing, and Bi's in Bi₂Se₃ by over half."], "caution": "Some of these results are doubtful; see the notes after them.", "values": {"sites": null}, "structure": {"cell": {"a": 6.176, "c": 27.797}, "sites": [["Sr", "3a", 0, 0, 0], ["Sr", "6c", 0, 0, 0.1422], ["Cu", "6c", 0, 0, 0.3359], ["In", "3b", 0, 0, 0.5], ["In", "18h", 0.1634, 0.8366, 0.2591]], "relaxed_in": "r²SCAN", "starting_structure": "a calculated one from the Alexandria database"}, "ground_state": {"method": "r²SCAN", "program": "dft", "energy_above_hull_meV_per_atom": 95, "magnetic_order": "none"}, "notes_on_the_results": {"notes": ["The gradients are for atoms at rest. Vzz is the tensor's principal value of largest size, in 10²¹ V/m², and η its asymmetry. C_Q is the size of eQVzz/h, for ⁶³Cu, which has spin 3/2 and Q = −220 mb (Stone, IAEA, INDC(NDS)-0833, 2021). A site's number counts its element's sites in the structure's order. None is given as a value, since a gradient at Cu didn't settle.", "The gradient at Cu didn't settle, since its Vzz of about −0.27 changes by 0.39 on a coarser mesh of k-points.", "Vzz at other sites: Sr1 +3.46, Sr2 −0.15, In1 +5.23, In2 −5.28 (with η = 0.82, so of unsure sign).", "At another element's site that isn't called unsure, a coarser mesh of k-points may change the gradient by up to a quarter, or by 0.04 × 10²¹ V/m² where it is small."]}, "run_times": {"this_property": ["r²SCAN single point with electric field gradients (12 atoms, 784 k-points): 9 s on 16 vCPUs (AMD EPYC).", "r²SCAN single point with electric field gradients (12 atoms, 320 k-points): 37 s on 4 vCPUs (Intel Xeon).", "Together these used 4.9 vCPU-minutes."]}}